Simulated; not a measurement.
{"formula": "ZnWF6", "space_group": "R-3", "property": "surface energy and band edges", "of": {"face": "(1 1 -2 0)", "termination": "half a plane of F, with half a plane of F at 0.67 Å and F at 0.91 Å beneath it as cut"}, "method": {"name": "r²SCAN+U (U = 3 eV on W) on a slab", "program": "dft"}, "notes": ["Those differ slightly, which adds to the error of any difference between the runs, and can by itself fail a check.", "The cut isn't flat, but goes round some atoms.", "The cut breaks 9.6 Zn–F (2.02 Å) bonds per nm², for the two new faces together.", "In the slab, the orbitals that have a U started from the crystal's own filling. The free atoms were slightly shaken. The outer ions' other fillings weren't searched, and one may lie lower.", "The slab is bare and stoichiometric. A learned potential (PET-OMat) chose its cut and starting positions, from which r²SCAN+U relaxed it.", "The values leave out spin–orbit coupling.", "The remaining notes are on the crystal's structure and ground state.", "The gap in r²SCAN+U may be too narrow, but a U on Mo or W can also open a gap in a crystal that is really a metal.", "The magnetic orders were compared without spin–orbit coupling, which is strong on W, and can change which is lowest.", "r²SCAN+U can choose the wrong magnetic order, or give one to a crystal that really has none."], "caution": "Some of these results are doubtful; see the notes after them.", "values": {"surface_energy_J_per_m2": null, "ionisation_energy_eV": null, "electron_affinity_eV": null}, "structure": {"cell": {"a": 5.075, "c": 14.202}, "sites": [["Zn", "3a", 0, 0, 0], ["W", "3b", 0, 0, 0.5], ["F", "18f", 0.0069, 0.3712, 0.2503]], "relaxed_in": "r²SCAN+U (U = 3 eV on W)", "starting_structure": "a calculated one from the Materials Project", "slab": {"atoms": 40, "thickness_A": 12.7, "surface_cell": {"a": 5.57, "b": 7.53, "gamma": 82.8}}}, "ground_state": {"method": "r²SCAN+U", "program": "dft", "energy_above_hull_meV_per_atom": 0, "magnetic_order": "ferromagnetic", "kind_of_order_is_decided_in_this_method": false}, "notes_on_the_results": {"notes": ["The slab, or the cell that it's set against, may not have kept the crystal's state of spins and orbitals. So its figures are unreliable, and none is given as a value.", "The remaining notes are on the crystal's structure and ground state.", "The magnetic order is undecided, since the lowest states are too close to rank with confidence.", "The gap depends on the order: in r²SCAN+U and on the same k-points, another state, with opposed spins and no net moment, has a gap that is 0.05 eV wider."], "on_the_method": {"known_error": "None applies, since it gives no value."}}, "run_times": {"this_property": ["The learned potential PET-OMat, first guess at the structure, which DFT may not use (8 atoms): 13 s on 4 vCPUs (AMD EPYC).", "The learned potential PET-OMat, screening and relaxations of candidate slabs, 3 runs (at most 96 atoms): from 1.7 min (1 face) to 7.5 min (14 faces) on 16 vCPUs (AMD EPYC), summing to 12 min.", "r²SCAN+U relaxation in a fixed cell, 7 runs (spin-polarised): from 13 s (8 atoms, 112 k-points, 5 steps) to 1.9 min (40 atoms, 9 k-points, cell with vacuum, 9 steps) on 16 vCPUs, summing to 6.2 min.", "r²SCAN+U single point, 3 runs (8 atoms, spin-polarised): from 12 s (108 k-points) to 15 s (120 k-points) on 4 vCPUs (Intel Xeon), summing to 41 s.", "r²SCAN+U single point, 5 runs (spin-polarised, cell with vacuum): from 9 s (24 atoms, 9 k-points) to 34 s (40 atoms, 12 k-points) on 16 vCPUs (AMD EPYC), summing to 2.0 min.", "r²SCAN+U single point with band energies (40 atoms, 16 k-points, bands at 38 k-points, spin-polarised, cell with vacuum): 89 s on 16 vCPUs (AMD EPYC).", "r²SCAN+U single point with band energies (8 atoms, 4×4×4 k-mesh, bands at 1 k-point, spin-polarised): 9 s on 4 vCPUs (Intel Xeon).", "HSE06 single point with band energies (8 atoms, 4×4×4 k-mesh, bands at 1 k-point, spin-polarised): 18 s on 16 vCPUs (AMD EPYC).", "PBEsol+U single point, 2 runs (8 atoms, 25 k-points, spin-polarised): 5 s each on 4 vCPUs (AMD EPYC).", "PBEsol+U search for the lowest filling of the orbitals (8 atoms, 25 k-points, spin-polarised, light settings): 8 s on 4 vCPUs (AMD EPYC).", "HSE06 single point with band energies (8 atoms, 4×4×4 k-mesh, bands at 1 k-point, spin-polarised): 31 s on 16 vCPUs (AMD EPYC).", "HSE06 single point (24 atoms, 9 k-points, spin-polarised, cell with vacuum): 11 min on 16 vCPUs (AMD EPYC).", "Together these used 9.0 vCPU-hours.", "These runs were for 3 cuts of its faces together."]}}